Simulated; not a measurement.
{"formula": "ZrGe2", "space_group": "Fddd", "property": "relaxed structure and formation energy", "method": {"name": "r²SCAN", "program": "dft", "known_error": "On alloys and other crystals with few anions or none in our tests, it missed measured formation enthalpies by 0.05 eV per atom and volumes by 1.5% on average. Its competing phases and elements may have used one too. Put on one zero, their energies agreed within 0.13 meV per atom in nine of ten, but about one magnetic run in fifty ended in another state."}, "notes": ["A learned potential took the relaxation's first steps, and DFT finished it. No distortion of lower symmetry was looked for, except any that an order of spins or orbitals brings, so the crystal may be unstable against one.", "The hull is built from a list of measured and predicted phases of these elements, in the same method. Most of those were relaxed by a learned potential and then loosely by DFT, which in a few left the potential's cell as it was.", "In our tests the cohesive energies of 22 transition metals missed by 0.4 eV per atom on average, and a compound carries its elements' errors in proportion.", "The states at the Fermi level are averaged over about 0.1 eV.", "The formation energy is relative to ω-Zr (lower in r²SCAN than its usual form) and diamond Ge."], "values": {"formation_energy_eV_per_atom": -0.535, "energy_above_hull_meV_per_atom": 90, "cohesive_energy_eV_per_atom": 5.02, "band_gap_eV": 0.0, "states_at_fermi_level_per_eV_per_atom": 0.33, "unenhanced_sommerfeld_coefficient_mJ_per_K2_per_mol_of_atoms": 0.77, "density_g_per_cm3": 7.24, "volume_Å3_per_atom": 18.09, "magnetic_order": "none", "dimensions_of_bonding": 3, "is_polar": false, "nearest_neighbours_Å": {"Ge–Ge": 2.72, "Zr–Ge": 2.76}, "neighbours": {"Zr": "10 Ge (4 at 2.76, 4 at 3.01 and 2 at 3.05 Å) and 4 Zr at 3.47 Å", "Ge": "5 Ge (2 at 2.72, 1 at 2.89 and 2 at 3.09 Å) and 5 Zr (2 at 2.76, 2 at 3.01 and 1 at 3.05 Å)"}, "lowest_mixture_of_other_formulas": [{"formula": "ZrGe", "space_group": "Pnma", "share_of_atoms": 0.667, "formation_energy_eV_per_atom": -0.875, "structure_is_from": "the Materials Project"}, {"formula": "Ge", "share_of_atoms": 0.333}], "energy_above_that_mixture_meV_per_atom": 48}, "measured": ["Measured on Ge2Zr (oC12 (ZrSi2), Cmcm): band gap 0 eV (a metal, no gap).", "Measured on ZrGe2 (Cmcm): volume 17.78 Å³/atom (diffraction)."], "structure": {"origin_choice": 2, "cell": {"a": 5.27, "b": 8.995, "c": 9.16}, "sites": [["Zr", "8a", 0.125, 0.125, 0.125], ["Ge", "16f", 0.125, 0.4642, 0.125]], "relaxed_in": "r²SCAN", "before_relaxation": {"source": "a calculated one from the Alexandria database", "space_group": "Fddd", "origin_choice": 2, "cell": {"a": 5.27, "b": 9.005, "c": 9.271}, "sites": [["Zr", "8a", 0.125, 0.125, 0.125], ["Ge", "16f", 0.125, 0.4635, 0.125]]}}, "notes_on_the_results": {"notes": ["The crystal lies 90 meV per atom above another structure of this formula, a measured one (COD 2310672) in space group Cmcm. That structure has a formation energy of −0.625 eV per atom and 18.2 Å³ per atom, and is listed with 6 atoms in its primitive cell. On its own mesh of k-points, that structure's gap is zero in r²SCAN.", "The relaxed crystal is itself among the listed phases, one built by analogy.", "No lower state came from starting with parallel spins."]}, "run_times": {"relaxation_and_ground_state": ["The learned potential PET-MAD, first guess at the structure, which DFT may not use (6 atoms): 13 s on 4 vCPUs (AMD EPYC).", "r²SCAN single point, 5 runs (6 atoms): from 9 s (288 k-points, light settings) to 19 s (864 k-points) on 4 vCPUs (AMD EPYC), summing to 63 s.", "r²SCAN relaxation (6 atoms, 7×7×7 k-mesh, 6 steps): 21 s on 4 vCPUs (AMD EPYC).", "r²SCAN relaxation (6 atoms, 864 k-points, 3 steps): 11 s on 16 vCPUs (AMD EPYC).", "r²SCAN single point with band energies (6 atoms, 432 k-points, bands at 313 k-points): 10 s on 16 vCPUs (AMD EPYC).", "Together these used 12 vCPU-minutes."]}}